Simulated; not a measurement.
{"formula": "AgAlSeS", "space_group": "I2_12_12_1", "property": "second-order optical susceptibility", "method": {"name": "r²SCAN perturbation theory to third order, for the electrons at low frequency with the ions held", "program": "The DFT code, with our own scripts for the figures over directions", "known_error": "In our tests on 17 crystals with gaps over 1.5 eV in r²SCAN, a main entry was typically 15% from the one measured with infrared light and at worst 3 times it, in NaNO₂, and small entries were far rougher."}, "notes": ["The response has local fields but no excitons, and keeps r²SCAN's own gap, which is about 2.2 eV on its k-mesh, though a mesh can miss the band edges.", "d is half of χ⁽²⁾, in Voigt's notation with x, y and z along a, b and c. Symmetry, and Kleinman's at low frequency, gives the entries that aren't listed, and all change sign in the inverted crystal.", "A powder's d is Kurtz and Perry's root mean square over orientations, which ignores phase matching. The largest d is a size, without its sign.", "The remaining notes are on the crystal's structure and ground state.", "r²SCAN puts Cu's and Ag's filled d levels too high, so such a compound's gap is typically 0.6 to 1.1 eV too narrow, and can close."], "structure": {"cell": {"a": 5.763, "b": 5.96, "c": 10.63}, "sites": [["Ag", "4c", 0, 0.25, 0.1068], ["Al", "4c", 0, 0.25, 0.6213], ["Se", "4a", 0.2801, 0, 0.25], ["S", "4b", 0.25, 0.5515, 0]], "relaxed_in": "r²SCAN", "starting_structure": "a calculated one from the Open Quantum Materials Database"}, "values": {"powder_d_pm_per_V": 5.65, "largest_d_with_pump_and_harmonic_polarised_alike_pm_per_V": 7.73, "light_polarised_for_that_d": "at θ = 55° from z and φ = 45° from x", "d_pm_per_V": {"d14": -6.69}, "refractive_indices_for_light_polarised": {"along a": 2.387, "along b": 2.423, "along c": 2.344}, "miller_ratio_pm_per_V": 0.055}, "ground_state": {"method": "r²SCAN", "program": "dft", "energy_above_hull_meV_per_atom": 4, "magnetic_order": "none"}, "notes_on_the_results": {"notes": ["Miller's ratio is the powder's d over the cube of the mean linear susceptibility. The run bounds its own numerical error at 0.01 pm/V in an entry of d."]}, "run_times": {"this_property": ["r²SCAN DFPT Raman tensors and χ⁽²⁾ with their ground state (8 atoms, 4×4×4 k-mesh, 7×7×7 k-mesh for the density and further k-points of its own for the field's response): 1.7 min on 16 vCPUs (AMD EPYC)."]}}